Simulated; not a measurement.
{"material": "LaYO₃/PbZrO₃ on BaSnO₃(001)", "family": "junctions of perovskite oxides", "design": {"substrate": "BaSnO3", "face": "001", "first": "LaYO3", "second": "PbZrO3"}, "junction": "LaYO₃/PbZrO₃ on BaSnO₃(001)", "structure": "perovskite", "substrate": "BaSnO₃", "face": "(001)", "method": {"program": "dft", "version": "0.2.0 for most permittivities and relaxations of superlattices", "settings": "PAW at 520 eV. Each layer is relaxed in r²SCAN as a strained bulk crystal. Its band edges are those of a dielectric-dependent hybrid, which is PBE0 with its share of exact exchange set once to the inverse of the layer's electronic permittivity in r²SCAN. r²SCAN adds the shifts from a finer k-mesh and from spin–orbit coupling. The potentials at the atoms of an r²SCAN superlattice line up the two layers, whose middles are held while the interfaces relax, and the barriers are the mean of its two interfaces'."}, "check_against_measurements": {"summary": "The barrier for holes was compared with five measured junctions (Schafranek et al., 2011; Treske et al., 2015; Baniecki et al., 2017; Kim et al., 2019; Hoffmann et al., 2026), which are too few for a verdict. Two of the five are photoemission values that their authors think 0.3 and 0.4 eV too small, and two more junctions were left out since laboratories disagree. Its mean error was 0.58 eV in a value, more than the measured values' mean size of 0.34 eV, and 0.43 eV in a change between two junctions, which beats predicting no change (0.73 eV) only through one of the five. Two barriers calculated as 1.1 eV were measured as 0.16 and 0.30 eV, and one calculated as −0.54 eV as 0.15 eV. HSE06, which hadn't been chosen beforehand, did better on the same five, with 0.37 eV in a value and 0.16 eV in a change. The barrier for electrons did worse than predicting no change, with a mean error of 1.2 eV on six junctions, whose values were derived from valence offsets and gaps, or from tunnelling fits that their authors call underestimates (Kim et al., 2017 and 2019; Cho et al., 2021). Alloys and the gaps are unchecked.", "properties": {"barrier for holes": {"bar": "missed, with too few cases, an error in a change of 0.43 eV, against a bar of 0.35 and 0.73 for predicting no change, and an error in a value of 0.58 eV, against a bar of 0.17", "least_change_taken_as_resolved": "0.75 eV"}}, "failed": {"barrier for electrons": "an error in a change of 0.83 eV, against a bar of 0.13 and 0.27 for predicting no change"}}, "warnings": "An alloy is one small ordered cell, the interfaces are undoped, and the atoms don't vibrate. Whether a layer could be grown, or would relax its strain, separate or take another structure, is untested. Each bulk layer keeps a centre of inversion, so a ferroelectric is calculated unpolarised. The superlattice's free planes can polarise. In five junctions with a titanate, barring their moves in the plane changed the r²SCAN line-up by up to 0.05 eV. Relaxed in the DFT code's r²SCAN, eleven alloys' lattice constants lay from 0.1% below to 0.8% above the interpolated ones, so an alloy's strains can be out by that much. Two B cations in equal amounts are in rock-salt order, whose gap may be far from a random alloy's. The layers share an AO plane at one interface and a BO₂ plane at the other, and the barriers are the mean of the two. Those planes leave no charge even where the cations' valences differ, so any electron gas is left out.", "definitions": "The barrier for electrons is the second layer's conduction edge less the first's, and that for holes is the first's valence edge less the second's. Of the four methods, the last is the result, and the only one that the check against measurements speaks of. The substrate only sets the lattice in the plane. Strain is positive under tension, against a lattice that in an alloy is interpolated linearly between calculated ones.", "barriers_from_the_first_layer_into_the_second_eV": {"r²SCAN": {"electrons": -1.688, "holes": -0.209}, "HSE06": {"electrons": -2.025, "holes": -0.505}, "dielectric-dependent hybrid": {"electrons": -2.199, "holes": -0.803}, "that hybrid with spin–orbit coupling": {"electrons": -2.542, "holes": -0.787}}, "calculated_alignment": "straddling (type I)", "layers": [{"material": "LaYO₃", "is_an_ordered_model_of_an_alloy": false, "strains_along_the_cell_vectors_in_the_plane_percent": [-2.63, -2.63], "principal_strains_in_the_plane_percent": [-2.63, -2.63], "strain_along_the_growth_percent": 3.25, "mean_bonds_A": {"Y–O": 2.248}, "mean_B_O_B_angles_degrees": {"in the plane": 138.9, "across the plane": 139.9}, "electronic_permittivity_r2scan": 4.25, "share_of_exact_exchange": 0.235, "orbitals_of_the_edges_r2scan": {"valence": {"O 2p": 0.927, "Y 4p": 0.009, "La 5p": 0.026, "La 5d": 0.019, "La 4f": 0.008}, "conduction": {"O 2p": 0.02, "Y 4d": 0.375, "La 5d": 0.115, "La 4f": 0.489}}, "gap_eV": {"r²SCAN": 5.04, "HSE06": 6.261, "dielectric-dependent hybrid": 6.853, "that hybrid with spin–orbit coupling": 6.851}, "structure_before_relaxing_A": {"symbols": ["O", "O", "O", "O", "O", "O", "O", "O", "O", "O", "O", "O", "Y", "Y", "Y", "Y", "La", "La", "La", "La"], "cell": [[5.842, 0.0, 0.0], [0.0, 5.842, 0.0], [0.0, 0.0, 8.622969]], "positions": [[1.31445, 1.60655, -0.215556], [4.23545, 1.31445, 0.215556], [1.60655, 4.52755, -0.215556], [4.52755, 4.23545, 0.215556], [0.292125, 0.0, 2.155742], [2.628875, 2.921, 2.155742], [1.31445, 1.60655, 4.527041], [4.23545, 1.31445, 4.095929], [1.60655, 4.52755, 4.527041], [4.52755, 4.23545, 4.095929], [-0.292125, 0.0, 6.467227], [3.213125, 2.921, 6.467227], [0.0, 0.0, 0.0], [2.921, 2.921, 0.0], [0.0, 0.0, 4.311485], [2.921, 2.921, 4.311485], [2.921, 0.0, 2.155742], [0.0, 2.921, 2.155742], [2.921, 0.0, 6.467227], [0.0, 2.921, 6.467227]]}, "structure_after_relaxing_A": {"symbols": ["O", "O", "O", "O", "O", "O", "O", "O", "O", "O", "O", "O", "Y", "Y", "Y", "Y", "La", "La", "La", "La"], "cell": [[5.842, 0.0, 0.0], [0.0, 5.842, 0.0], [0.0, 0.0, 8.761569]], "positions": [[1.152742, 1.769144, 8.120899], [4.073742, 1.151856, 0.640671], [1.768258, 4.690144, 8.120899], [4.689258, 4.072856, 0.640671], [0.737115, 0.307702, 2.190392], [2.183885, 3.228702, 2.190392], [1.152742, 1.769144, 5.021456], [4.073742, 1.151856, 3.740114], [1.768258, 4.690144, 5.021456], [4.689258, 4.072856, 3.740114], [5.104885, -0.307702, 6.571177], [3.658115, 2.613298, 6.571177], [0.0, 0.0, -0.0], [2.921, 2.921, -0.0], [-0.0, 0.0, 4.380785], [2.921, 2.921, 4.380785], [3.031369, -0.267573, 2.190392], [-0.110369, 2.653427, 2.190392], [2.810631, 0.267573, 6.571177], [0.110369, 3.188573, 6.571177]]}}, {"material": "PbZrO₃", "is_an_ordered_model_of_an_alloy": false, "strains_along_the_cell_vectors_in_the_plane_percent": [-0.07, -0.07], "principal_strains_in_the_plane_percent": [-0.07, -0.07], "strain_along_the_growth_percent": -0.04, "mean_bonds_A": {"Zr–O": 2.107}, "mean_B_O_B_angles_degrees": {"in the plane": 157.2, "across the plane": 157.5}, "electronic_permittivity_r2scan": 5.93, "share_of_exact_exchange": 0.169, "orbitals_of_the_edges_r2scan": {"valence": {"O 2p": 0.764, "Pb 6s": 0.227, "Pb 6p": 0.005}, "conduction": {"O 2s": 0.128, "O 2p": 0.054, "Zr 4s": 0.01, "Zr 5s": 0.012, "Zr 4d": 0.199, "Pb 6p": 0.596}}, "gap_eV": {"r²SCAN": 3.143, "HSE06": 3.731, "dielectric-dependent hybrid": 3.851, "that hybrid with spin–orbit coupling": 3.521}, "structure_before_relaxing_A": {"symbols": ["O", "O", "O", "O", "O", "O", "O", "O", "O", "O", "O", "O", "Zr", "Zr", "Zr", "Zr", "Pb", "Pb", "Pb", "Pb"], "cell": [[5.842, 0.0, 0.0], [0.0, 5.842, 0.0], [0.0, 0.0, 8.270396]], "positions": [[1.31445, 1.60655, -0.206772], [4.23545, 1.31445, 0.206772], [1.60655, 4.52755, -0.206772], [4.52755, 4.23545, 0.206772], [0.292083, 0.0, 2.067599], [2.628917, 2.921, 2.067599], [1.31445, 1.60655, 4.34197], [4.23545, 1.31445, 3.928426], [1.60655, 4.52755, 4.34197], [4.52755, 4.23545, 3.928426], [-0.292083, 0.0, 6.202797], [3.213083, 2.921, 6.202797], [0.0, 0.0, 0.0], [2.921, 2.921, 0.0], [0.0, 0.0, 4.135198], [2.921, 2.921, 4.135198], [2.921, 0.0, 2.067599], [0.0, 2.921, 2.067599], [2.921, 0.0, 6.202797], [0.0, 2.921, 6.202797]]}, "structure_after_relaxing_A": {"symbols": ["O", "O", "O", "O", "O", "O", "O", "O", "O", "O", "O", "O", "Zr", "Zr", "Zr", "Zr", "Pb", "Pb", "Pb", "Pb"], "cell": [[5.842, 0.0, 0.0], [0.0, 5.842, 0.0], [0.0, 0.0, 8.26385]], "positions": [[1.262907, 1.655976, 7.954546], [4.183907, 1.265024, 0.309303], [1.658093, 4.576976, 7.954546], [4.579093, 4.186024, 0.309303], [0.408016, 0.047808, 2.065962], [2.512984, 2.968808, 2.065962], [1.262907, 1.655976, 4.441228], [4.183907, 1.265024, 3.822622], [1.658093, 4.576976, 4.441228], [4.579093, 4.186024, 3.822622], [5.433984, -0.047808, 6.197887], [3.329016, 2.873192, 6.197887], [0.0, -0.0, -0.0], [2.921, 2.921, -0.0], [0.0, -0.0, 4.131925], [2.921, 2.921, 4.131925], [2.961303, -0.076119, 2.065962], [-0.040303, 2.844881, 2.065962], [2.880697, 0.076119, 6.197887], [0.040303, 2.997119, 6.197887]]}}], "superlattice": {"thicknesses_A": {"LaYO₃": 24.1, "PbZrO₃": 26.9}, "atoms_held": [1, 3, 6, 8, 11, 14, 17, 20, 23, 26, 29, 31, 34, 36, 39, 42, 45, 48, 51, 53, 56, 59, 63, 66, 70, 73, 76, 79, 82, 85, 89, 92, 95, 98, 102, 105, 108, 111, 115, 118], "structure_before_relaxing_A": {"symbols": ["O", "O", "O", "O", "O", "O", "O", "O", "O", "O", "O", "O", "O", "O", "O", "O", "O", "O", "O", "O", "O", "O", "O", "O", "O", "O", "O", "O", "O", "O", "O", "O", "O", "Y", "Y", "Y", "Y", "Y", "Y", "Y", "Y", "Y", "Y", "Y", "La", "La", "La", "La", "La", "La", "La", "La", "La", "La", "La", "O", "O", "O", "O", "O", "O", "O", "O", "O", "O", "O", "O", "O", "O", "O", "O", "O", "O", "O", "O", "O", "O", "O", "O", "O", "O", "O", "O", "O", "O", "O", "O", "O", "O", "O", "O", "O", "O", "O", "Zr", "Zr", "Zr", "Zr", "Zr", "Zr", "Zr", "Zr", "Zr", "Zr", "Zr", "Zr", "Zr", "Pb", "Pb", "Pb", "Pb", "Pb", "Pb", "Pb", "Pb", "Pb", "Pb", "Pb", "Pb", "Pb"], "cell": [[5.842, 0.0, 0.0], [0.0, 5.842, 0.0], [0.0, 0.0, 50.951827]], "positions": [[1.152742, 1.769144, 50.311157], [1.152742, 1.769144, 8.120899], [1.152742, 1.769144, 16.882468], [4.073742, 1.151856, 9.40224], [4.073742, 1.151856, 18.163809], [1.768258, 4.690144, 50.311157], [1.768258, 4.690144, 8.120899], [1.768258, 4.690144, 16.882468], [4.689258, 4.072856, 9.40224], [4.689258, 4.072856, 18.163809], [0.737115, 0.307702, 2.190392], [0.737115, 0.307702, 10.951961], [0.737115, 0.307702, 19.71353], [2.183885, 3.228702, 2.190392], [2.183885, 3.228702, 10.951961], [2.183885, 3.228702, 19.71353], [1.152742, 1.769144, 5.021456], [1.152742, 1.769144, 13.783025], [1.152742, 1.769144, 22.544594], [4.073742, 1.151856, 3.740114], [4.073742, 1.151856, 12.501683], [4.073742, 1.151856, 21.263252], [1.768258, 4.690144, 5.021456], [1.768258, 4.690144, 13.783025], [1.768258, 4.690144, 22.544594], [4.689258, 4.072856, 3.740114], [4.689258, 4.072856, 12.501683], [4.689258, 4.072856, 21.263252], [5.104885, 5.534298, 6.571177], [5.104885, 5.534298, 15.332746], [3.658115, 2.613298, 6.571177], [3.658115, 2.613298, 15.332746], [3.658115, 2.613298, 24.094315], [-0.0, -0.0, -0.0], [-0.0, -0.0, 8.761569], [-0.0, -0.0, 17.523138], [2.921, 2.921, 8.761569], [2.921, 2.921, 17.523138], [-0.0, -0.0, 4.380785], [-0.0, -0.0, 13.142354], [-0.0, -0.0, 21.903923], [2.921, 2.921, 4.380785], [2.921, 2.921, 13.142354], [2.921, 2.921, 21.903923], [3.031369, 5.574427, 2.190392], [3.031369, 5.574427, 10.951961], [3.031369, 5.574427, 19.71353], [5.731631, 2.653427, 2.190392], [5.731631, 2.653427, 10.951961], [5.731631, 2.653427, 19.71353], [2.810631, 0.267573, 6.571177], [2.810631, 0.267573, 15.332746], [0.110369, 3.188573, 6.571177], [0.110369, 3.188573, 15.332746], [0.110369, 3.188573, 24.094315], [1.262907, 1.655976, 25.850974], [1.262907, 1.655976, 34.114824], [1.262907, 1.655976, 42.378674], [4.183907, 1.265024, 26.469581], [4.183907, 1.265024, 34.733431], [4.183907, 1.265024, 42.997281], [4.183907, 1.265024, 0.309303], [1.658093, 4.576976, 25.850974], [1.658093, 4.576976, 34.114824], [1.658093, 4.576976, 42.378674], [4.579093, 4.186024, 26.469581], [4.579093, 4.186024, 34.733431], [4.579093, 4.186024, 42.997281], [4.579093, 4.186024, 0.309303], [0.408016, 0.047808, 28.22624], [0.408016, 0.047808, 36.49009], [0.408016, 0.047808, 44.75394], [2.512984, 2.968808, 28.22624], [2.512984, 2.968808, 36.49009], [2.512984, 2.968808, 44.75394], [1.262907, 1.655976, 30.601506], [1.262907, 1.655976, 38.865356], [1.262907, 1.655976, 47.129206], [4.183907, 1.265024, 29.9829], [4.183907, 1.265024, 38.24675], [4.183907, 1.265024, 46.5106], [1.658093, 4.576976, 30.601506], [1.658093, 4.576976, 38.865356], [1.658093, 4.576976, 47.129206], [4.579093, 4.186024, 29.9829], [4.579093, 4.186024, 38.24675], [4.579093, 4.186024, 46.5106], [5.433984, 5.794192, 24.094315], [5.433984, 5.794192, 32.358165], [5.433984, 5.794192, 40.622015], [5.433984, 5.794192, 48.885865], [3.329016, 2.873192, 32.358165], [3.329016, 2.873192, 40.622015], [3.329016, 2.873192, 48.885865], [-0.0, -0.0, 26.160278], [-0.0, -0.0, 34.424128], [-0.0, -0.0, 42.687978], [2.921, 2.921, 26.160278], [2.921, 2.921, 34.424128], [2.921, 2.921, 42.687978], [2.921, 2.921, 0.0], [-0.0, -0.0, 30.292203], [-0.0, -0.0, 38.556053], [-0.0, -0.0, 46.819903], [2.921, 2.921, 30.292203], [2.921, 2.921, 38.556053], [2.921, 2.921, 46.819903], [2.961303, 5.765881, 28.22624], [2.961303, 5.765881, 36.49009], [2.961303, 5.765881, 44.75394], [5.801697, 2.844881, 28.22624], [5.801697, 2.844881, 36.49009], [5.801697, 2.844881, 44.75394], [2.880697, 0.076119, 24.094315], [2.880697, 0.076119, 32.358165], [2.880697, 0.076119, 40.622015], [2.880697, 0.076119, 48.885865], [0.040303, 2.997119, 32.358165], [0.040303, 2.997119, 40.622015], [0.040303, 2.997119, 48.885865]]}, "structure_after_relaxing_A": {"symbols": ["O", "O", "O", "O", "O", "O", "O", "O", "O", "O", "O", "O", "O", "O", "O", "O", "O", "O", "O", "O", "O", "O", "O", "O", "O", "O", "O", "O", "O", "O", "O", "O", "O", "Y", "Y", "Y", "Y", "Y", "Y", "Y", "Y", "Y", "Y", "Y", "La", "La", "La", "La", "La", "La", "La", "La", "La", "La", "La", "O", "O", "O", "O", "O", "O", "O", "O", "O", "O", "O", "O", "O", "O", "O", "O", "O", "O", "O", "O", "O", "O", "O", "O", "O", "O", "O", "O", "O", "O", "O", "O", "O", "O", "O", "O", "O", "O", "O", "Zr", "Zr", "Zr", "Zr", "Zr", "Zr", "Zr", "Zr", "Zr", "Zr", "Zr", "Zr", "Zr", "Pb", "Pb", "Pb", "Pb", "Pb", "Pb", "Pb", "Pb", "Pb", "Pb", "Pb", "Pb", "Pb"], "cell": [[5.842, 0.0, 0.0], [0.0, 5.842, 0.0], [0.0, 0.0, 50.951827]], "positions": [[1.095044, 1.943792, 50.826316], [1.152742, 1.769144, 8.120899], [1.160032, 1.755747, 16.862433], [4.073742, 1.151856, 9.40224], [4.069204, 1.153253, 18.158887], [1.959663, 4.791796, 50.831853], [1.768258, 4.690144, 8.120899], [1.759473, 4.684354, 16.881759], [4.689258, 4.072856, 9.40224], [4.666655, 4.086921, 18.194815], [0.679634, 0.264518, 2.249341], [0.737115, 0.307702, 10.951961], [0.720226, 0.30121, 19.712445], [2.261887, 3.159582, 2.174664], [2.183885, 3.228702, 10.951961], [2.162249, 3.21958, 19.708627], [1.156761, 1.768595, 5.022761], [1.152742, 1.769144, 13.783025], [0.88659, 1.968574, 22.337515], [4.076884, 1.160086, 3.729425], [4.073742, 1.151856, 12.501683], [4.043461, 1.168385, 21.218467], [1.771063, 4.69087, 5.004056], [1.768258, 4.690144, 13.783025], [1.701228, 4.667096, 22.491631], [4.692222, 4.067703, 3.74734], [4.689258, 4.072856, 12.501683], [4.594783, 4.114261, 21.321073], [5.095007, 5.528253, 6.584817], [5.104885, 5.534298, 15.332746], [3.662988, 2.606998, 6.574266], [3.658115, 2.613298, 15.332746], [3.50622, 3.00936, 24.127363], [0.030015, -0.053375, 0.084127], [0.0, 0.0, 8.761569], [-0.006486, 0.004156, 17.526261], [2.921, 2.921, 8.761569], [2.913931, 2.914326, 17.524583], [-0.025875, -0.002104, 4.406323], [0.0, 0.0, 13.142354], [-0.013919, 0.027979, 21.863576], [2.942928, 2.918107, 4.401222], [2.921, 2.921, 13.142354], [2.847751, 2.86191, 21.883864], [2.989491, 5.583311, 2.180926], [3.031369, 5.574427, 10.951961], [3.021919, 5.551591, 19.696762], [5.743933, 2.642507, 2.182502], [5.731631, 2.653427, 10.951961], [5.70286, 2.667667, 19.771481], [2.800696, 0.265322, 6.573272], [2.810631, 0.267573, 15.332746], [0.115066, 3.185883, 6.57304], [0.110369, 3.188573, 15.332746], [0.062951, 3.210891, 24.059255], [1.216357, 1.735959, 25.778278], [1.262907, 1.655976, 34.114824], [1.264105, 1.679922, 42.380133], [4.199598, 1.301007, 26.494812], [4.183907, 1.265024, 34.733431], [4.235816, 1.330274, 42.994736], [4.09559, 1.314142, 0.634961], [1.616098, 4.551787, 25.757627], [1.658093, 4.576976, 34.114824], [1.664249, 4.600912, 42.383202], [4.590443, 4.202484, 26.473519], [4.579093, 4.186024, 34.733431], [4.534373, 4.250672, 42.987966], [4.546675, 4.120263, 0.677597], [0.43155, -0.13169, 28.214489], [0.408016, 0.047808, 36.49009], [0.416885, 0.156033, 44.741684], [2.55764, 3.109204, 28.214882], [2.512984, 2.968808, 36.49009], [2.529364, 3.071344, 44.756395], [1.292927, 1.649469, 30.574254], [1.262907, 1.655976, 38.865356], [1.294001, 1.676856, 47.049661], [4.207006, 1.286029, 30.021333], [4.183907, 1.265024, 38.24675], [4.311146, 1.420534, 46.4763], [1.671118, 4.587297, 30.589422], [1.658093, 4.576976, 38.865356], [1.647677, 4.591356, 47.067566], [4.570764, 4.218432, 29.977046], [4.579093, 4.186024, 38.24675], [4.46074, 4.334616, 46.531689], [5.367709, 5.640353, 24.147049], [5.470453, 5.712049, 32.349444], [5.433984, 5.794192, 40.622015], [5.518916, 6.107735, 48.846341], [3.336525, 3.007568, 32.355427], [3.329016, 2.873192, 40.622015], [3.22877, 3.079969, 48.950497], [-0.021576, 0.090746, 26.145963], [0.0, 0.0, 34.424128], [-0.00528, -0.012466, 42.681102], [2.951263, 2.900451, 26.124078], [2.921, 2.921, 34.424128], [2.928331, 2.910918, 42.687782], [2.877193, 2.905081, 0.110623], [0.005389, 0.048188, 30.283788], [0.0, 0.0, 38.556053], [0.005697, -0.048439, 46.802459], [2.926083, 2.894681, 30.289562], [2.921, 2.921, 38.556053], [2.932585, 2.874466, 46.81771], [2.93948, 5.643039, 28.268116], [2.961303, 5.765881, 36.49009], [2.948254, 5.620697, 44.756674], [5.803513, 3.071994, 28.217407], [5.801697, 2.844881, 36.49009], [5.817374, 2.686285, 44.757989], [2.85392, -0.051714, 24.068637], [2.873847, -0.039763, 32.349477], [2.880697, 0.076119, 40.622015], [2.906953, -0.255631, 48.858093], [0.020043, 3.06891, 32.361561], [0.040303, 2.997119, 40.622015], [0.033567, 2.640898, 48.852331]]}}, "run_times": ["r²SCAN relaxation of a strained layer in the DFT code, 4 runs (20 atoms): 22 to 56 s each on 16 vCPUs (AMD EPYC).", "r²SCAN bands and permittivity of a strained layer in the DFT code, 2 runs (20 atoms): 64 to 76 s each on 16 vCPUs (AMD EPYC).", "r²SCAN, HSE06, dielectric-dependent hybrid and spin–orbit levels of a strained layer in the DFT code, 2 runs (20 atoms): 110 to 153 s each on 16 vCPUs (AMD EPYC).", "r²SCAN relaxation of the superlattice (120 atoms): 457 s on 16 vCPUs (Intel Xeon)."]}